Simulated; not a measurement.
{"formula": "Na2Ni2NpSe4", "space_group": "P-1", "property": "magnetic ground state among collinear orders", "method": {"name": "r²SCAN", "program": "dft", "known_error": "On compounds of Ce, Yb and the actinides in our tests, it told rightly whether a magnet has a net moment or is an antiferromagnet in 29 of 41, and gave moments to 30 of 43 that have no magnetic order."}, "notes": ["The moments are spins alone, and a site's is that within a sphere whose radius is about 0.4 of its atom's shortest bond.", "A label such as Se1 counts that element's sites, in the structure's order.", "The values with spin–orbit coupling rest on a further run, with no atom moved and the spins started along c. All the others leave it out. A small change in an actinide's spin doesn't show that the coupling matters little.", "A partly filled 5f shell has several states in r²SCAN, and a calculation can end in one that is up to 0.1 eV per atom above the lowest, with another gap and another ranking of the magnetic orders. An order of the 5f electrons can distort a crystal far more here than it really does: in our tests it strained a cubic one by 3.5%.", "The moments on neptunium are the spins alone, without the orbital moment, which opposes the spin and is usually as large or larger. The real moments on neptunium, and their order, may be quite different, or they may vanish.", "r²SCAN puts the filled 5f levels of neptunium too high and the empty ones too low, so the real gap may be much wider than r²SCAN's."], "caution": "Some of these results are doubtful; see the notes after them.", "structure": {"cell": {"a": 3.934, "b": 7.517, "c": 7.554, "alpha": 111.73, "beta": 91.2, "gamma": 104.9}, "sites": [["Na", "2i", 0.127, 0.2583, 0.5671], ["Ni", "2i", 0.3364, 0.6169, 0.0027], ["Np", "1a", 0, 0, 0], ["Se", "2i", 0.2014, 0.4203, 0.2015], ["Se", "2i", 0.4886, 0.9586, 0.2521]], "relaxed_in": "r²SCAN", "starting_structure": "a calculated one from the Alexandria database"}, "values": {"magnetic_order": "antiferromagnetic", "kind_of_order_is_decided_in_this_method": true, "net_moment_μB_per_formula_unit": 0.0, "site_moments_μB": {"Ni": [0.89, -0.89], "Np": [3.2, -3.2], "Se1": [0.06, -0.06]}, "with_spin_orbit": {"sizes_of_spin_moments_μB": {"Ni": 0.88, "Np": 3.01}}, "without_it_on_the_same_k_points": {"sizes_of_spin_moments_μB": {"Ni": 0.89, "Np": 3.2}}, "list_of_orders": [{"order": "Ni opposed to Np (spins opposed in none of the Ni–Ni pairs at 2.61 Å, all of the Ni–Np pairs at 3.44 Å, all at 4.54 Å, all at 7.17 Å and all at 7.19 Å)", "energy_meV_per_magnetic_atom": 0}, {"order": "spins opposed in none of the Ni–Ni pairs at 2.61 Å, all of the Ni–Np pairs at 3.44 Å, all at 4.54 Å, none at 7.17 Å and none at 7.19 Å", "energy_meV_per_magnetic_atom": 0.3}, {"order": "the ground state's order (spins opposed in half of the Ni–Ni pairs at 2.61 Å, half of the Ni–Np pairs at 3.44 Å, all at 4.54 Å, none at 7.17 Å and half at 7.19 Å)", "energy_meV_per_magnetic_atom": 22}, {"order": "spins opposed in all of the Ni–Ni pairs at 2.61 Å, all of the Ni–Np pairs at 3.44 Å, none at 4.54 Å, none at 7.17 Å and all at 7.19 Å", "energy_meV_per_magnetic_atom": 84}]}, "ground_state": {"method": "r²SCAN", "program": "dft", "energy_above_hull_meV_per_atom": 72}, "notes_on_the_results": {"notes": ["By their coarse meshes of k-points, the list's energies can be several meV off.", "The crystal's relaxation began in space group C2/m with 9 atoms in the primitive cell, and didn't keep that symmetry.", "Spins are parallel out to 2.42 Å, and opposed in all of the Ni–Ni pairs at 2.77 Å and in all of the Ni–Np pairs at 3.36 Å. The spins form alternating (1 1 −1) layers, 3.0 Å apart.", "This is the lowest state found from 14 collinear starts. The list's distances and energies, per Ni or Np atom, are from rougher runs with fewer k-points, on the structure relaxed from parallel spins. With the two compared states relaxed and with the full k-points, this state lies 2.1 meV per Ni or Np atom below the state that parallel spins led to. The order that is lowest in the list ends 2.1 meV per Ni or Np atom above this one. Some spins of a parallel start turned over by themselves, so there is no relaxed parallel state to compare with. The list leaves out further states, from +22 up. In the list, the states at 0, +0.3 and +84 are metals.", "This order ends lower than in the list, after a relaxation that strains the crystal by up to 2.2% and shifts atoms by up to 0.12 Å.", "The ground state's band edges weren't searched for again with spin–orbit coupling, so its gap with that may be too wide."]}}